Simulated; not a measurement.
{"formula": "LaCeNi2Ge4", "space_group": "Amm2", "property": "electric field gradients and quadrupole couplings", "method": {"name": "r²SCAN", "program": "our DFT code", "known_error": "In our tests on 74 crystals, none a known magnet or with a U, 83 quadrupole couplings lay typically 10% from the measured ones, but small ones can be far off, and in four salts with nearly degenerate d orbitals Fe's Mössbauer splittings were mostly 1.6 to 3 times too large."}, "notes": ["The gradients are for atoms at rest. Vzz is the tensor's principal value of largest size. A coupling is the size of eQVzz/h, for the isotope's tabulated quadrupole moment Q (Stone, IAEA, INDC(NDS)-0833, 2021). A site's number counts its element's sites in the structure's order.", "Spin–orbit coupling is left out, which can move the gradients at and beside Ce. In our tests it moved some heavy elements' by next to nothing, and Bi's in Bi₂Se₃ by over half.", "The gradients are those of the magnetic state, whose order, uneven filling of the orbitals or slight distortion can give a site a gradient or an asymmetry that the structure's symmetry forbids. Where it makes a site's atoms differ, the largest is given. An NQR line leaves out the hyperfine field of that order, which would split it.", "The remaining notes are on the crystal's structure and ground state.", "r²SCAN leaves the 4f electron of trivalent Ce at the Fermi level, which can make an insulator a metal. A partly filled 4f shell has several states in r²SCAN, and a calculation can end in one that is up to 0.1 eV per atom above the lowest.", "r²SCAN can give a metal moments that are too large, or that the real one lacks, and can choose the wrong order."], "caution": "Some of these results are doubtful; see the notes after them.", "values": {"sites": {"La": {"Vzz_1e21_V_per_m2": -3.38, "asymmetry": 0.8, "Vzz_axis": "along a", "isotope": "139La", "quadrupole_coupling_size_MHz": 16.9, "highest_NQR_line_MHz": 3.36}, "Ce": {"Vzz_1e21_V_per_m2": null}, "Ni1": {"Vzz_1e21_V_per_m2": 1.46, "asymmetry": 0.97, "isotope": "61Ni", "quadrupole_coupling_size_MHz": 5.73, "highest_NQR_line_MHz": 3.29}, "Ni2": {"Vzz_1e21_V_per_m2": -1.45, "asymmetry": 0.88, "isotope": "61Ni", "quadrupole_coupling_size_MHz": 5.69, "highest_NQR_line_MHz": 3.19}, "Ge1": {"Vzz_1e21_V_per_m2": -10.1, "asymmetry": 0.29, "isotope": "73Ge", "quadrupole_coupling_size_MHz": 48.0, "highest_NQR_line_MHz": 7.94}, "Ge2": {"Vzz_1e21_V_per_m2": 8.93, "asymmetry": 0.26, "isotope": "73Ge", "quadrupole_coupling_size_MHz": 42.3, "highest_NQR_line_MHz": 7.01}, "Ge3": {"Vzz_1e21_V_per_m2": 8.69, "asymmetry": 0.48, "isotope": "73Ge", "quadrupole_coupling_size_MHz": 41.2, "highest_NQR_line_MHz": 6.73}, "Ge4": {"Vzz_1e21_V_per_m2": -10.3, "asymmetry": 0.28, "isotope": "73Ge", "quadrupole_coupling_size_MHz": 48.6, "highest_NQR_line_MHz": 8.05}}}, "structure": {"cell": {"a": 4.224, "b": 4.292, "c": 16.758}, "sites": [["La", "2a", 0, 0, 0], ["Ce", "2b", 0.5, 0, 0.2187], ["Ni", "2a", 0, 0, 0.7907], ["Ni", "2b", 0.5, 0, 0.4254], ["Ge", "2a", 0, 0, 0.3576], ["Ge", "2a", 0, 0, 0.6525], ["Ge", "2b", 0.5, 0, 0.5666], ["Ge", "2b", 0.5, 0, 0.8576]], "relaxed_in": "r²SCAN", "starting_structure": "a calculated one from the Open Quantum Materials Database"}, "ground_state": {"method": "r²SCAN", "program": "our DFT code", "energy_above_hull_meV_per_atom": 1, "magnetic_order": "antiferromagnetic"}, "notes_on_the_results": {"notes": ["In 10²¹ V/m², Vzz comes out as −3.29 (asymmetry 0.57) at Ce. That isn't given as a value, since the f shell may be partly filled, and this calculation can't be relied on for which of its orbitals are filled.", "The gradient at Ni1 and Ni2 is less sure than the known error says. In our repeats of gradients over 0.3 × 10²¹ V/m² that passed our other checks, our DFT code's and VASP's sizes differed by over a quarter at 17 of 48 sites of Ni and 12 of 44 of Ir, against 4% of all others.", "At Ni1, Ni2, Ge1, Ge2, Ge3 and Ge4, a coarser mesh of k-points may change the gradient by up to a quarter, or by 0.04 × 10²¹ V/m² where it is small.", "Where the asymmetry is near 1, Vzz's sign and axis say little.", "The remaining notes are on the crystal's structure and ground state.", "The crystal's relaxation began in space group Pm with 8 atoms in the primitive cell, and ended within 0.03 Å of the higher symmetry of space group Amm2."]}, "run_times": {"this_property": ["Our DFT code, r²SCAN single point with electric field gradients, 2 runs (16 atoms, spin-polarised): 3.3 min (288 k-points) and 4.4 min (648 k-points) on 16 vCPUs (Intel Xeon)."]}}